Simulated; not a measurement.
{"formula": "MnCo2GaN", "space_group": "P4/mmm", "property": "magnetocrystalline anisotropy and orbital moments", "method": {"name": "r²SCAN with spin–orbit coupling, in the projected form, by second variation, summed by tetrahedra, without the spins' canting", "program": "dft", "known_error": "On 20 ferromagnetic metals in our tests, given their measured structures and orders, it had the measured easy direction for 16 and the anisotropy constant within a factor of two for 10, but another order can reverse its sign. r²SCAN has no unique form for spins that can tilt. On 60 random magnets with small cells, in the DFT code but with smearing, older PAW data and coarser k-meshes, the spin–orbit part in its multicollinear form, which we trust less, differed from the projected form's by a median of 21%, and had the other sign for 6."}, "notes": ["The anisotropy is for 0 K, and includes the dipolar energy. We haven't tested the orbital moments against measurements.", "The remaining notes are on the crystal's structure and ground state.", "r²SCAN can give a metal moments that are too large, or that the real one lacks, and can choose the wrong order.", "r²SCAN puts the magnetic metals Cr, Fe and Co too low in energy beside many of their compounds, so this crystal's energy above the hull may be too high."], "caution": "The crystal's structure or ground state is in some doubt; see the notes after the results.", "structure": {"cell": {"a": 3.769, "c": 3.836}, "sites": [["Mn", "1a", 0, 0, 0], ["Co", "2e", 0, 0.5, 0.5], ["Ga", "1c", 0.5, 0.5, 0], ["N", "1b", 0, 0, 0.5]], "relaxed_in": "r²SCAN", "starting_structure": "a calculated one from the Alexandria database"}, "values": {"anisotropy_constant_MJ_per_m3": -1.34, "anisotropy_energy_meV_per_magnetic_atom": -0.15, "easy_plane_at_right_angles_to": "c", "direction_is_clear_of_the_k_point_error": true, "field_that_turns_it_out_of_the_plane_T": 3.1, "spin_magnetisation_T": 1.1, "orbital_moments_μB": {"spins along c": {"Mn": 0.022, "Co": 0.016, "Ga": -0.002, "N": 0.004}, "spins along a": {"Mn": 0.01, "Co": 0.041, "Ga": -0.002, "N": 0.002}}}, "ground_state": {"method": "r²SCAN", "program": "dft", "energy_above_hull_meV_per_atom": 172, "magnetic_order": "ferromagnetic", "kind_of_order_is_decided_in_this_method": false}, "notes_on_the_results": {"notes": ["Spin–orbit coupling is added to the collinear state by second variation. In r²SCAN the spin moments within atomic spheres are Mn 2.81, Co 1.05, Ga −0.11 μB. The magnetic atoms are taken to be those of Mn and Co.", "The spins lie in the plane at right angles to c. Along c they cost 0.152 meV per magnetic atom more, so K = −1.34 MJ/m³, to within about 0.02 from the k-points and how they are summed.", "In meV per magnetic atom, the energy along a less that along c is made of −0.171 from spin–orbit coupling in second variation with smearing, +0.005 from removing the smearing and +0.015 from the dipolar fields between the atoms (without a sample's shape). Half the change in each element's spin–orbit energy is Mn −0.141, Co −0.017, Ga −0.015, N +0.000. That splits what two elements cause together equally between them, and would add up to the first part if second order were exact.", "Orbital moments are means over a site's atoms, projected on orthogonalised (Löwdin) atomic orbitals, in second variation, and positive where parallel to the atom's spin.", "As a magnet it has no easy axis, and so no magnetic hardness.", "The dipolar part is summed over the spin density of the run without spin–orbit coupling. It leaves out each atom's field on itself, taking an atom to be all the points that lie nearest to it. With touching spheres as the atoms, it would be +0.007 meV per magnetic atom, in place of +0.015.", "In its projected form, r²SCAN sees the spin density only along the direction that is being tested, so a tilt of the spins away from that direction has no exchange field. Symmetry lets the spins cant when they lie along some of these directions. The projected form leaves out the energy of that canting, which can exceed the whole anisotropy, and reverse its sign.", "The finest k-mesh has 5,488 points. The directions' energies are summed on it by tetrahedra, which have no smearing but converge more slowly with the k-mesh. The density, the spin and orbital moments and the elements' shares have a Gaussian smearing of 0.1 eV. The PAW data and the cutoff, of 561 eV, are the defaults of the DFT code.", "The remaining notes are on the crystal's structure and ground state.", "The magnetic order is undecided, since the lowest states are too close to rank with confidence."]}, "run_times": {"this_property": ["r²SCAN single point (5 atoms, 686 k-points, spin-polarised): 19 s on 4 vCPUs (Intel Xeon).", "NumPy and SciPy, dipolar sum over the spin density: 3 s on 4 vCPUs (Intel Xeon).", "r²SCAN single point with force-theorem magnetic anisotropy, continued from the converged state (5 atoms, 686 k-points, 5,488-point k-mesh for the non-self-consistent bands, spin-polarised): 1.8 min on 4 vCPUs (Intel Xeon).", "Together these used 8.7 vCPU-minutes."]}}